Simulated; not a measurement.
{"formula": "MnRh3Zn4", "space_group": "P4/mmm", "property": "magnetocrystalline anisotropy and orbital moments", "method": {"name": "r²SCAN with spin–orbit coupling, in the projected form, by second variation, summed by tetrahedra", "program": "dft", "known_error": "On 20 ferromagnetic metals in our tests, given their measured structures and orders, it had the measured easy direction for 16 and the anisotropy constant within a factor of two for 10, but another order can reverse its sign. r²SCAN has no unique form for spins that can tilt. On 60 random magnets with small cells, in the DFT code but with smearing, older PAW data and coarser k-meshes, the spin–orbit part in its multicollinear form, which we trust less, differed from the projected form's by a median of 21%, and had the other sign for 6. In the projected form, second variation came within 10% of self-consistent runs for 56 of the 58 of those that had both."}, "notes": ["These values belong to the calculated collinear order, which may well not be the real one, and another order would have others.", "The anisotropy is for 0 K, and includes the dipolar energy. We haven't tested the orbital moments against measurements.", "An element's sites are numbered as they come in the structure.", "The remaining notes are on the crystal's structure and ground state.", "r²SCAN can give a metal moments that are too large, or that the real one lacks, and can choose the wrong order."], "caution": "The crystal's structure or ground state is in some doubt; see the notes after the results.", "structure": {"cell": {"a": 3.062, "c": 11.56}, "sites": [["Mn", "1a", 0, 0, 0], ["Rh", "1b", 0, 0, 0.5], ["Rh", "2g", 0, 0, 0.2443], ["Zn", "2h", 0.5, 0.5, 0.1308], ["Zn", "2h", 0.5, 0.5, 0.3756]], "relaxed_in": "r²SCAN", "starting_structure": "a calculated one from the Alexandria database"}, "values": {"anisotropy_constant_MJ_per_m3": -1.41, "anisotropy_energy_meV_per_magnetic_atom": -0.95, "easy_plane_at_right_angles_to": "c", "direction_is_clear_of_the_k_point_error": true, "field_that_turns_it_out_of_the_plane_T": 8.2, "spin_magnetisation_T": 0.43, "orbital_moments_μB": {"spins along c": {"Mn": 0.003, "Rh1": -0.001, "Rh2": 0.011}, "spins along a": {"Mn": 0.019, "Rh1": 0.006, "Rh2": 0.007}}}, "ground_state": {"method": "r²SCAN", "program": "dft", "energy_above_hull_meV_per_atom": 52, "magnetic_order": "ferromagnetic", "kind_of_order_is_decided_in_this_method": false}, "notes_on_the_results": {"notes": ["Spin–orbit coupling is added to the collinear state by second variation. In r²SCAN the spin moments within atomic spheres are Mn 3.87, Rh1 −0.06, Rh2 0.09 μB.", "The spins lie in the plane at right angles to c. Along c they cost 0.95 meV per magnetic atom more, so K = −1.41 MJ/m³, to within about 0.04 from the k-points and how they are summed.", "In meV per magnetic atom, the energy along a less that along c is made of −0.82 from spin–orbit coupling in second variation with smearing, +0.01 from removing the smearing and −0.14 from the dipolar fields between the atoms (without a sample's shape). Half the change in each element's spin–orbit energy is Mn −0.43, Rh −0.36, Zn −0.01. That splits what two elements cause together equally between them, and would add up to the first part if second order were exact.", "Orbital moments are means over a site's atoms, projected on orthogonalised (Löwdin) atomic orbitals, in second variation, and positive where parallel to the atom's spin.", "As a magnet it has no easy axis, and so no magnetic hardness.", "The dipolar part is summed over the spin density of the run without spin–orbit coupling. It leaves out each atom's field on itself, taking an atom to be all the points that lie nearest to it. With touching spheres as the atoms, it would be −0.15 meV per magnetic atom, in place of −0.14.", "In its projected form, r²SCAN sees the spin density only along the direction that is being tested, so a tilt of the spins away from that direction has no exchange field.", "The finest k-mesh has 3,456 points. The directions' energies are summed on it by tetrahedra, which have no smearing but converge more slowly with the k-mesh. The density, the spin and orbital moments and the elements' shares have a Gaussian smearing of 0.1 eV. The PAW data and the cutoff, of 528 eV, are the defaults of the DFT code.", "The remaining notes are on the crystal's structure and ground state.", "The magnetic order is undecided, since the lowest states are too close to rank with confidence."]}, "run_times": {"this_property": ["r²SCAN single point (8 atoms, 432 k-points, spin-polarised): 29 s on 4 vCPUs (Intel Xeon).", "NumPy and SciPy, dipolar sum over the spin density: 6 s on 4 vCPUs (Intel Xeon).", "r²SCAN single point with force-theorem magnetic anisotropy, continued from the converged state (8 atoms, 432 k-points, 3,456-point k-mesh for the non-self-consistent bands, spin-polarised): 3.5 min on 4 vCPUs (Intel Xeon).", "Together these used 16 vCPU-minutes."]}}